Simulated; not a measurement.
{"formula": "Pb2HgO2Br2", "space_group": "C2/m", "property": "Bader charges", "method": {"name": "r²SCAN+rVV10, with Bader's analysis of the density", "program": "our DFT code", "known_error": "In our tests on over 100 crystals, our DFT code's and VASP's mean charges of an element differed by 0.01 e in the median, and by about 0.3 e at most, in perchlorates, where our DFT code's match a calculation with all the electrons."}, "notes": ["A Bader charge is not an oxidation state: in a salt it's usually smaller, and in an alloy it also counts how the atoms share the space.", "Our own script averages the atoms' charges, and gives any maximum of the density on a bond between two like atoms of a non-metal or metalloid to those atoms.", "The values leave out spin–orbit coupling.", "The remaining notes are on the crystal's structure and ground state.", "The gap in r²SCAN+rVV10 is typically 20 to 30% too narrow, by our tests.", "With spin–orbit coupling a gap in r²SCAN+rVV10 is usually too narrow, so it needn't be nearer the real one than the gap without."], "values": {"mean_charges_e": {"Pb": 1.33, "Hg": 0.9, "O": -1.13, "Br": -0.65}, "mean_basin_volumes_Å3": {"Pb": 23.5, "Hg": 21.0, "O": 13.4, "Br": 33.1}}, "structure": {"cell": {"a": 11.871, "b": 3.97, "c": 8.17, "beta": 123.29}, "sites": [["Pb", "4i", 0.1831, 0, 0.7655], ["Hg", "2a", 0, 0, 0], ["O", "4i", 0.1917, 0, 0.0608], ["Br", "4i", 0.4278, 0, 0.6585]], "relaxed_in": "r²SCAN+rVV10", "starting_structure": "a calculated one, made by putting other elements into a structure from the Materials Project or the Crystallography Open Database and relaxing it with the learned potential PET-OMat"}, "ground_state": {"method": "r²SCAN+rVV10", "program": "our DFT code", "energy_above_hull_meV_per_atom": 0, "magnetic_order": "none"}, "run_times": {"this_property": ["Our DFT code, r²SCAN+rVV10 single point with Bader charges (7 atoms, 240 k-points): 30 s on 4 vCPUs (Intel Xeon)."]}}